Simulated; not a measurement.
{"property": "XPS core-level shifts at a defect", "host": "bulk 2H-WS₂", "formula": "WS2", "space_group": "P6_3/mmc", "defect": "Cl on a site of S next to N on a site of S", "symbol": "Cl_S–N_S(0)", "charge": 0, "series": ["Core-level shifts of Cl in bulk 2H-WS₂", "Core-level shifts of N in bulk 2H-WS₂", "Core-level shifts of the host's atoms around a guest on a site of S next to N on a site of S in bulk 2H-WS₂"], "method": "Every value is calculated by DFT, and not measured, in the plane-wave PAW program VASP 6.6.1. The cell has 120 sites, on the measured lattice (Schutte et al., Journal of Solid State Chemistry, 1987, doi:10.1016/0022-4596(87)90057-0), with one mean-value k-point, a cutoff of 410 eV and the PAW files Cl_GW, N, S_GW and W_sv. The start is the lowest state of this charge in an earlier search of many sites, shapes and spins, in r²SCAN and HSE06. Its relaxation is in the meta-GGA r²SCAN, as a closed shell. That state's bonds, charges and core levels are used to choose at most three atoms, within 5.5 Å of the defect. On that structure, r²SCAN, the screened hybrid HSE06 and the GGA PBEsol give each one's binding energy as the difference of two total energies (ΔSCF), without and with a whole core hole. Its electron leaves the cell, the valence electrons relax, and the atoms and the other core electrons are held. The hole has no spin, and there is no spin–orbit coupling. Such an energy holds a constant of the PAW file, so only its shift is given, from a reference in the same supercell. Our own code aligns each cell with the perfect one by its far atoms' core levels, and takes out the potential of a charged defect's images, as Kumagai and Oba's point charges (Phys. Rev. B 89, 195205) in the crystal's calculated static permittivity. Bader charges are from critic2, with the smooth valence density summed in the whole density's basins, so they can differ from all-electron ones. The warm-ups start from neutral atoms' density, which in a charged cell draws a harmless warning from VASP's mixer (BRMIX).", "definitions": "A positive shift is to a higher binding energy. It's that between two peaks of one sample, with one Fermi level, in the limit of few defects. A defect that moves the Fermi level also moves all the peaks together, which isn't counted. A charged defect's own potential is counted, with no screening by free carriers or by a nearby defect of the other sign. The initial-state part is from the Kohn–Sham core level in the ground state, and the screening part is the rest, which is negative where the electrons screen the hole better than at the reference. The final state is the one that an SCF with a closed shell reached, and there are no satellites, widths or intensities. Few atoms lie beside a dilute defect, so a shift doesn't show that its peak could be seen. A small v is a vacancy.", "lab_check": "This method missed its lab check, whose mark was a mean miss of 25%. On 36 shifts of a host's atom with one or two known bonds changed, r²SCAN's mean miss was 0.63 eV, or 56% of the measured shifts' mean size (59% in HSE06 and 52% in PBEsol). Of the 34 that were measured at 0.3 eV or more, it gave 33 the right sign and 1 almost no shift, but it gave the smaller shift of Si–H in silicon the wrong sign. All are lines of O, C, Si, Ge or As, so no metal's line was checked, and none was measured at a lone defect in a bulk crystal. They are of the same bond at a surface, at an interface or in a film, where its strain, screening and charge differ. Our shift was too large in 13 of the 14 where our defect was charged (mostly O–H), and too small in 15 of the 22 where it was neutral. On 6 shifts between two forms of a guest, mostly in heavily doped or implanted samples, r²SCAN's mean miss was 2.55 eV (89%), with every sign right. Most of that miss is from two shifts in SiO₂ between forms of opposite charge, which it made about 2.5 times too large.", "known_error": "In our tests in r²SCAN, a cell about twice as large moved 35 shifts at 16 charged defects by a mean 0.02 eV (1.5% of their mean size) and at most 0.08, and 12 shifts at 6 neutral ones by a mean 0.04 eV (6%) and at most 0.15, at a deep defect in silicon. A cutoff of 600 eV with harder PAW files for the light elements moved 20 shifts by a mean 0.01 eV (0.7%). Like atoms' core levels in the perfect cells differ by up to 0.04 eV, and mostly by under 0.01, so a shift of under 0.1 eV means little. Searching 61 defects again, with three times the random moves, found a lower state at 7 of their 183 stable charges (4%).", "lines": [{"line": "Cl 2p", "atom": "Cl1", "which": "the defect's own Cl", "neighbours_in_r²SCAN": "3 W at 2.52 Å, 1 N at 2.77 Å and 6 S at 3.16 to 3.17 Å", "Bader_charge_in_r²SCAN_e": -0.51, "against": "the line of Cl_S(+1) in the same crystal", "shift_eV": {"r²SCAN": -1.01, "HSE06": -1.04, "PBEsol": -0.99}, "agreement_between_methods": "The three methods agree on the sign. They span 0.05 eV, or 5% of their mean size.", "parts_in_r²SCAN_eV": {"initial_state": -0.95, "screening": -0.06}, "alignment_and_images_included_in_r²SCAN_eV": -0.34, "reference_sites_in_r²SCAN": [{"neighbours": "3 W at 2.47 Å and 7 S at 3.16 to 3.17 Å", "Bader_charge_e": -0.51}]}, {"line": "N 1s", "atom": "N2", "which": "the defect's own N", "neighbours_in_r²SCAN": "3 W at 2.00 to 2.01 Å", "Bader_charge_in_r²SCAN_e": -1.26, "against": "the line of N_S(-1) in the same crystal", "shift_eV": {"r²SCAN": 0.71, "HSE06": 0.72, "PBEsol": 0.68}, "agreement_between_methods": "The three methods agree on the sign. They span 0.04 eV, or 6% of their mean size.", "parts_in_r²SCAN_eV": {"initial_state": 0.68, "screening": 0.03}, "alignment_and_images_included_in_r²SCAN_eV": 0.29, "reference_sites_in_r²SCAN": [{"neighbours": "3 W at 2.03 Å", "Bader_charge_e": -1.23}]}, {"line": "W 4f", "atom": "W5", "which": "the W whose bonds the defect changes most, or one of several such, which is on or near a site of its own, 2.0 Å from the nearest part of the defect", "neighbours_in_r²SCAN": "1 N at 2.01 Å, 4 S at 2.39 to 2.40 Å and 1 Cl at 2.52 Å", "Bader_charge_in_r²SCAN_e": 1.54, "against": "the line of W in the perfect crystal", "shift_eV": {"r²SCAN": 0.28, "HSE06": 0.31, "PBEsol": 0.25}, "agreement_between_methods": "The three methods agree on the sign. They span 0.06 eV, or 21% of their mean size.", "parts_in_r²SCAN_eV": {"initial_state": 0.28, "screening": 0.0}, "alignment_and_images_included_in_r²SCAN_eV": -0.06, "reference_sites_in_r²SCAN": [{"neighbours": "6 S at 2.40 Å", "Bader_charge_e": 1.38}]}], "structure_in_r²SCAN": {"shape": "One Cl lies on a 3-fold site of S, with 3 W at 2.52 Å, 1 N at 2.77 Å and 6 S at 3.16 to 3.17 Å. One N lies 0.62 Å from a 3-fold site of S, with 3 W at 2.00 to 2.01 Å. Those two atoms are 2.77 Å apart.", "largest_force_eV_per_Å": 0.02, "triplet_above_the_closed_shell_at_this_structure_and_k_point_eV": 1.26, "nearest_and_most_shifted_atoms": {"columns": "atom, x, y and z (Å from the defect's middle), Bader charge (e), and initial-state shift (eV; Cl 2p, N 1s, S 2p and W 4f) from its own site in the perfect crystal, or for one of the defect's own atoms from its reference", "rows": ["Cl1 0.001 0.001 1.387 -0.51 -0.95", "N2 -0.001 -0.001 -1.387 -1.26 +0.68", "W3 1.520 -0.880 -0.420 +1.54 +0.28", "W4 -1.521 -0.879 -0.419 +1.54 +0.28", "W5 -0.001 1.756 -0.419 +1.54 +0.28", "S6 -3.091 -0.023 -2.008 -0.68 +0.02", "S7 1.524 2.687 -2.009 -0.68 +0.02", "S8 3.089 -0.023 -2.010 -0.68 +0.02", "S9 -1.566 -2.667 -2.008 -0.68 +0.02", "S10 1.566 -2.668 -2.009 -0.68 +0.02", "S11 -1.527 2.691 -2.009 -0.68 +0.02", "S12 1.565 2.737 1.118 -0.70 +0.00", "S13 3.154 -0.014 1.117 -0.70 +0.01", "S14 -3.154 -0.012 1.118 -0.70 +0.00", "S15 -1.567 2.740 1.117 -0.70 +0.00", "S16 -1.588 -2.727 1.118 -0.70 +0.00", "W17 1.568 4.550 -0.457 +1.36 -0.04", "W18 -4.726 -0.918 -0.458 +1.36 -0.04", "W19 4.726 -0.915 -0.459 +1.36 -0.04", "W20 3.159 -3.637 -0.457 +1.36 -0.04", "W21 -1.572 4.556 -0.457 +1.36 -0.04"]}, "references": {"Cl_S(+1)": "One Cl lies on a 3-fold site of S, with 3 W at 2.47 Å and 7 S at 3.16 to 3.17 Å.", "N_S(-1)": "One N lies 0.53 Å from a 3-fold site of S, with 3 W at 2.03 Å."}, "primitive_cell_Å": ["3.1530 0.0000 0.0000", "-1.5765 2.7306 0.0000", "0.0000 0.0000 12.3230"], "supercell_matrix": [[0, -4, 0], [1, 0, 1], [-5, -3, 0]], "nearest_image_Å": 12.6}, "run_times": ["r²SCAN relaxation in VASP, with core levels and a triplet's single point, 3 runs (120 atoms): 575 to 993 s each on 16 vCPUs (AMD EPYC, Intel Xeon).", "r²SCAN relaxation of the perfect cell in VASP, with core levels (120 atoms): 314 s on 16 vCPUs (AMD EPYC).", "r²SCAN single point in VASP, and its Bader charges in critic2, 4 runs (120 atoms): 170 to 266 s each on 16 vCPUs (AMD EPYC).", "r²SCAN single points without a core hole and with each, in VASP, from a semilocal warm-up, 5 runs (120 atoms): 238 to 1,108 s each on 16 vCPUs (AMD EPYC, Intel Xeon).", "HSE06 single point without a core hole, in VASP, from a semilocal warm-up, 4 runs (120 atoms): 916 to 2,042 s each on 16 vCPUs (AMD EPYC, Intel Xeon).", "HSE06 single point with a core hole, in VASP, from a semilocal warm-up, 7 runs (120 atoms): 984 to 2,239 s each on 16 vCPUs (AMD EPYC, Intel Xeon).", "PBEsol single points without a core hole and with each, in VASP, from a semilocal warm-up, 5 runs (120 atoms): 229 to 487 s each on 16 vCPUs (AMD EPYC, Intel Xeon).", "PBEsol single point without a core hole, in VASP, from a semilocal warm-up (120 atoms): 103 s on 16 vCPUs (AMD EPYC)."]}